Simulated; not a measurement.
{"formula": "Ba3Au3Zn8", "space_group": "C2/m", "property": "optical response and colour of a metal", "method": {"name": "r²SCAN", "program": "dft", "known_error": "In our tests on 21 metals, its reflectance near 633 nm missed the measured one by 4 percentage points in the median, but by 19 to 28 in copper, TiN and AuAl₂, and in an earlier test by 38 in VN."}, "notes": ["The spectrum is that of independent particles, without local fields or spin–orbit coupling. The free electrons' damping isn't calculated, but taken as 0.1 eV. The transitions between bands are smeared by 0.1 eV, and their lifetimes, which would smooth peaks and dips, are left out.", "A reflectance is a flat surface's at normal incidence, and the colour is that of its mirror reflection in daylight. They and ε are means over polarisations. The film is free-standing and has that mean ε, and the sunlight is AM1.5G. The sphere is far smaller than the wavelength, and a value for a range is a mean over photon energy.", "r²SCAN puts the filled d bands of Au too high, so any transitions from them begin too low, in a true metal by some tenths of an eV.", "The lowest plasmon is taken as the first energy at which ε₁ rises through zero with an ε₂ under 2, or under 5 if that zero is sharp. The strongest peak of energy loss can lie far higher. Over 8 eV ε₁ often grazes zero, so the plasmon can be many eV wide, and another zero could have counted. Its energy hasn't been tested against measurement."], "values": {"unscreened_plasma_energy_of_free_electrons_eV": 3.6, "least_unscreened_plasma_energy_over_polarisations_eV": 2.24, "polarisation_of_plasmon_and_onset": "in the direction in which the crystal conducts best", "lowest_plasmon_eV": 9.33, "interband_onset_eV": null, "reflectance_percent": {"450 nm": 58, "550 nm": 59, "633 nm": 65, "650 nm": 65}, "permittivity_at_633_nm": {"ε1": -9.6, "ε2": 15}, "interband_ε2": {"0.5 eV": 102, "0.75 eV": 64, "1 eV": 39, "1.25 eV": 29, "1.5 eV": 23, "2 eV": 14, "3 eV": 8.1, "5 eV": 4.4}, "plasmonic_quality_−ε1/ε2_at_633_nm": 0.65, "colour_CIELAB": {"L*": 82, "a*": 3, "b*": 2, "C*": 3}, "sunlight_absorbed_by_an_opaque_piece_percent": 34, "daylight_through_a_10_nm_film_percent": 31, "width_of_hyperbolic_range_eV": 0.0, "absorption_of_a_small_sphere_in_water_um2_per_um3": {"400 to 700 nm": 22, "700 to 1350 nm": 4.8}, "mean_interband_ε2_from_800_to_2500_nm": 48}, "structure": {"cell": {"a": 17.855, "b": 4.476, "c": 9.363, "beta": 121.14}, "sites": [["Ba", "2a", 0, 0, 0], ["Ba", "4i", 0.2814, 0, 0.291], ["Au", "2c", 0, 0, 0.5], ["Au", "4i", 0.3665, 0, 0.7262], ["Zn", "4i", 0.1109, 0, 0.4011], ["Zn", "4i", 0.1147, 0, 0.8206], ["Zn", "4i", 0.3579, 0, 0.0133], ["Zn", "4i", 0.4953, 0, 0.3287]], "relaxed_in": "r²SCAN", "starting_structure": "a calculated one from the Alexandria database"}, "ground_state": {"method": "r²SCAN", "program": "dft", "energy_above_hull_meV_per_atom": 83, "magnetic_order": "none"}, "notes_on_the_results": {"notes": ["The free electrons' plasma energy is 3.60 eV (4.6 along b, 3.6 at 3° from c and 2.2 nearly perpendicular to the bc plane). The plasmon is given for light polarised in the direction in which the crystal conducts best. With the transitions between bands, the lowest plasmon lies at 9.33 eV, where that polarisation's ε₁ rises through zero and ε₂, with the free electrons' part, is 1.5.", "For light polarised in the direction in which the crystal conducts best, the ε₂ of the transitions between bands is already over 1 at 0.3 eV, the lowest energy that is looked at, so no onset is given. A clear window, in which it stays under 1 just above the plasmon, is looked for only where the plasmon lies under 5 eV.", "At 633 nm, by axis, ε is −13 + 13i along b, −11 + 16i at 22° from c and −5.0 + 15i at 53° from a. Depending on the polarisation, the reflectance runs from 57 to 70%, a contrast of 14 points by the unrounded values.", "The absorption of a small sphere of it in water has no strong, clear peak between 0.5 and 5 eV, but rises to 105 μm² per μm³ by 5 eV. The sphere's plasmon needs ε₁ near −3.5 and a small ε₂.", "From 0.3 eV, the lowest energy that is looked at, to 0.57 eV, ε₁ is negative for one polarisation and positive for another. But to count as hyperbolic it has to be larger in size than ε₂ in both, and no such range is 0.05 eV wide. Within that stretch it comes nearest at 0.36 eV, where ε is −81 + 137i along b and 33 + 101i nearly perpendicular to the bc plane."]}, "run_times": {"this_property": ["r²SCAN single point with independent-particle optics (14 atoms, 200 k-points, 100-point k-mesh for the optics, 199 bands, k·p interpolation between the k-points): 1.7 min on 16 vCPUs (Intel Xeon)."]}}